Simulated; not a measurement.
{"formula": "Ti2Pd", "space_group": "I4/mmm", "property": "core-level binding energy in X-ray photoemission", "of": {"line": "Pd 3d5/2"}, "method": {"name": "HSE06 without the valence electrons' spin–orbit coupling, with a core electron lifted to the Fermi level on one atom in a supercell of 27 atoms, and the valence electrons relaxed (ΔSCF)", "program": "dft", "known_error": "In our tests without moments, this calculation in HSE06 put 15 measured lines of elements past Ti too low by 0.4 to 2.8 eV, so only differences between one element's crystals should be set against measurements."}, "notes": ["The energies are the calculation's own, with no measured line to set their scale. In the supercell, the DFT code's search for a lower state of the electrons was off. Satellites, vibrations and surfaces are left out."], "values": {"binding_energy_from_the_fermi_level_eV": 334.72, "counted_from": "the Fermi level"}, "structure": {"cell": {"a": 3.102, "c": 9.933}, "sites": [["Ti", "4e", 0, 0, 0.3359], ["Pd", "2a", 0, 0, 0]], "relaxed_in": "r²SCAN", "starting_structure": "a measured one from the Crystallography Open Database"}, "ground_state": {"method": "r²SCAN", "program": "dft", "energy_above_hull_meV_per_atom": 0, "magnetic_order": "none"}, "notes_on_the_results": {"notes": ["The same calculation in plain r²SCAN gives 337.02 eV. Part of that difference is the core's own, and alike in all of the element's crystals."]}, "run_times": {"this_property": ["HSE06 single point (3 atoms, 576 k-points): 27 s on 16 vCPUs (AMD EPYC).", "HSE06 ΔSCF core-level binding energy from a ground state and a spin-polarised core-hole run (27 atoms, 4×4×4 k-mesh): 14 min on 16 vCPUs (AMD EPYC).", "r²SCAN single point (3 atoms, 576 k-points): 4 s on 4 vCPUs (AMD EPYC).", "r²SCAN ΔSCF core-level binding energy from a ground state and a spin-polarised core-hole run (27 atoms, 4×4×4 k-mesh): 39 s on 16 vCPUs (AMD EPYC).", "Together these used 4.0 vCPU-hours."]}}